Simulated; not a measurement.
{"formula": "Hf3Au5", "space_group": "P4/mmm", "property": "Mössbauer parameters", "of": {"nucleus": "197Au"}, "method": {"name": "r²SCAN", "program": "dft", "known_error": "Those of linear gold(I) were 11 to 38% too small, and those of square-planar gold(III) up to 1.9 mm/s off, most of all where the measured one is near zero. These runs use the DFT code's usual PAW data, as the ground state did."}, "notes": ["The hyperfine field rests on the calculated magnetic order, leaves out its orbital and dipolar parts, which can be as large, and isn't given as a value. It has hardly been tested at this nucleus, and may be several times off.", "Spin–orbit coupling is left out, which can move the gradients at and beside Hf and Au. In our tests it moved some heavy elements' by next to nothing, and Bi's in Bi₂Se₃ by over half.", "The gradients are those of the magnetic state, whose order, uneven filling of the orbitals or slight distortion can give a site a gradient or an asymmetry that the structure's symmetry forbids.", "The line was fitted to shifts from −1.47 to +2.45 mm/s, so one outside that range may be further off."], "caution": "Some of these results are doubtful; see the notes after them.", "values": {"sites": {"Au1": {"isomer_shift_mm_per_s": null, "quadrupole_splitting_mm_per_s": -0.02, "contact_hyperfine_field_T": null}, "Au2": {"isomer_shift_mm_per_s": null, "quadrupole_splitting_mm_per_s": -0.92, "Vzz_1e21_V_per_m2": -8.64, "asymmetry": 0, "Vzz_axis": "along c (along its bonds to Au and Hf)", "contact_hyperfine_field_T": null}, "Au3": {"isomer_shift_mm_per_s": null, "quadrupole_splitting_mm_per_s": -0.65, "Vzz_1e21_V_per_m2": -6.16, "asymmetry": 0, "Vzz_axis": "along c (along its bonds to Au and Hf)", "contact_hyperfine_field_T": null}}}, "structure": {"cell": {"a": 3.524, "c": 12.004}, "sites": [["Hf", "1a", 0, 0, 0], ["Hf", "2h", 0.5, 0.5, 0.3647], ["Au", "1b", 0, 0, 0.5], ["Au", "2g", 0, 0, 0.2451], ["Au", "2h", 0.5, 0.5, 0.121]], "relaxed_in": "r²SCAN", "starting_structure": "a calculated one from the Alexandria database"}, "ground_state": {"method": "r²SCAN", "program": "dft", "energy_above_hull_meV_per_atom": 35, "magnetic_order": "ferromagnetic", "kind_of_order_is_decided_in_this_method": false}, "notes_on_the_results": {"notes": ["The parameters are for atoms at rest. Velocities are for the γ ray of 77.3 keV. The splitting has the sign of eQVzz, for the ground level's tabulated quadrupole moment Q of +547 mb (Stone, IAEA, INDC(NDS)-0833, 2021). A site's number counts its element's sites in the structure's order.", "At Au1 the isomer shift comes out as +4.19 mm/s.", "At Au1, a coarser mesh of k-points changes the quadrupole splitting by 0.01 mm/s.", "So its gradient, in 10²¹ V/m², isn't given as a value: Vzz = −0.22 along c (towards a neighbouring Au) and η = 0.", "At Au1 the calculation gives a contact hyperfine field of −11.4 T, counted as positive along the crystal's net spin moment.", "At Au2 the isomer shift comes out as +4.82 mm/s.", "At Au2 the calculation gives a contact hyperfine field of −9.3 T, counted as positive along the crystal's net spin moment.", "At Au3 the isomer shift comes out as +4.20 mm/s.", "At Au3 the calculation gives a contact hyperfine field of −2.8 T, counted as positive along the crystal's net spin moment.", "By Löwdin's projections in the DFT code, Au1's d orbitals hold 9.54 electrons, and dxy + dx²−y² − (dxz + dyz)/2 − dz² is −0.05, with z along the axis of Vzz; Au2's d orbitals hold 9.53 electrons, and dxy + dx²−y² − (dxz + dyz)/2 − dz² is +0.04, with z along the axis of Vzz; Au3's d orbitals hold 9.54 electrons, and dxy + dx²−y² − (dxz + dyz)/2 − dz² is +0.04, with z along the axis of Vzz. These counts move charge from anions to cations, so they compare only between sites with like neighbours, and to about 0.03 electron. A positive imbalance makes Vzz more positive, but uneven p orbitals, which aren't counted, often outweigh it.", "The isomer shift is against a source in Pt, from the density at the nucleus by a straight line that is fitted to the measured shifts of 12 sites. It misses those by nearly a fifth of their range, so the shift isn't given as a value.", "The remaining notes are on the crystal's structure and ground state.", "The magnetic order is undecided, since the lowest states are too close to rank with confidence. DFT often gives a metal weak moments that the real one lacks, so this one's may not be real.", "We don't give the band gap with spin–orbit coupling, which is in doubt."]}, "run_times": {"this_property": ["r²SCAN single point with electric field gradients (8 atoms, 2,704 k-points, spin-polarised): 71 s on 16 vCPUs (Intel Xeon).", "r²SCAN single point with electric field gradients on a coarser k-mesh as a check (8 atoms, 1,296 k-points, spin-polarised): 4.4 min on 4 vCPUs (Intel Xeon).", "r²SCAN single point (8 atoms, 588 k-points, spin-polarised): 2.4 min on 4 vCPUs (AMD EPYC).", "Together these used 46 vCPU-minutes."]}}